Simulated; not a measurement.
{"formula": "GaAl", "space_group": "C2/m", "property": "optical response and colour of a metal", "method": {"name": "r²SCAN", "program": "dft", "known_error": "In our tests on 21 metals, its reflectance near 633 nm missed the measured one by 4 percentage points in the median, but by 19 to 28 in copper, TiN and AuAl₂, and in an earlier test by 38 in VN."}, "notes": ["The spectrum is that of independent particles, without local fields or spin–orbit coupling. The free electrons' damping isn't calculated, but taken as 0.1 eV. The transitions between bands are smeared by 0.1 eV, and their lifetimes, which would smooth peaks and dips, are left out.", "A reflectance is a flat surface's at normal incidence, and the colour is that of its mirror reflection in daylight. They and ε are means over polarisations. The film is free-standing and has that mean ε, and the sunlight is AM1.5G. The sphere is far smaller than the wavelength, and a value for a range is a mean over photon energy.", "The lowest plasmon is taken as the first energy at which ε₁ rises through zero with an ε₂ under 2, or under 5 if that zero is sharp. The strongest peak of energy loss can lie far higher. Over 8 eV ε₁ often grazes zero, so the plasmon can be many eV wide, and another zero could have counted. Its energy hasn't been tested against measurement."], "values": {"unscreened_plasma_energy_of_free_electrons_eV": 13.02, "least_unscreened_plasma_energy_over_polarisations_eV": 12.75, "polarisation_of_plasmon_and_onset": "none, as they are those of the mean ε", "lowest_plasmon_eV": 14.69, "interband_onset_eV": null, "reflectance_percent": {"450 nm": 93, "550 nm": 94, "633 nm": 94, "650 nm": 94}, "permittivity_at_633_nm": {"ε1": -64, "ε2": 17}, "interband_ε2": {"0.5 eV": 50, "0.75 eV": 51, "1 eV": 59, "1.25 eV": 72, "1.5 eV": 39, "2 eV": 14, "3 eV": 4.4, "5 eV": 0.93}, "plasmonic_quality_−ε1/ε2_at_633_nm": 3.7, "colour_CIELAB": {"L*": 98, "a*": 0, "b*": 0, "C*": 0}, "sunlight_absorbed_by_an_opaque_piece_percent": 7, "daylight_through_a_10_nm_film_percent": 8, "width_of_hyperbolic_range_eV": 0.0, "absorption_of_a_small_sphere_in_water_um2_per_um3": {"400 to 700 nm": 1.7, "700 to 1350 nm": 0.54}, "mean_interband_ε2_from_800_to_2500_nm": 57}, "structure": {"cell": {"a": 4.954, "b": 2.903, "c": 4.882, "beta": 109.35}, "sites": [["Ga", "2a", 0, 0, 0], ["Al", "2d", 0, 0.5, 0.5]], "relaxed_in": "r²SCAN", "starting_structure": "a calculated one from the Alexandria database"}, "ground_state": {"method": "r²SCAN", "program": "dft", "energy_above_hull_meV_per_atom": 92, "magnetic_order": "none"}, "notes_on_the_results": {"notes": ["The free electrons' plasma energy is 13.02 eV (13.4 at 31° from c, 12.9 nearly perpendicular to the ac plane and 12.8 at 12° from a). With the transitions between bands, the lowest plasmon lies at 14.69 eV, where the mean ε₁ rises through zero and ε₂, with the free electrons' part, is 0.04.", "Up to 8 eV, the mean ε₂ of the transitions between bands has a local peak of 76 at 1.2 eV. It is already over 1 at 0.3 eV, the lowest energy that is looked at, so no onset is given. A clear window, in which it stays under 1 just above the plasmon, is looked for only where the plasmon lies under 5 eV.", "The absorption of a small sphere of it in water has no strong, clear peak between 0.5 and 5 eV, but rises to 16 μm² per μm³ by 5 eV. The sphere's plasmon needs ε₁ near −3.5 and a small ε₂.", "The remaining notes are on the crystal's structure and ground state.", "The crystal's structure is within 0.1 Å of space group R-3m.", "The crystal's relaxation began in space group P-1 with 2 atoms in the primitive cell, and ended within 0.03 Å of the higher symmetry of space group C2/m."]}, "run_times": {"this_property": ["r²SCAN single point with independent-particle optics (2 atoms, 1,920 k-points, 21 bands, k·p interpolation between the k-points): 2.9 min on 4 vCPUs (AMD EPYC)."]}}